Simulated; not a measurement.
{"formula": "RbInS2", "space_group": "I4/mcm", "property": "lattice thermal conductivity", "of": {"temperature_K": 300}, "method": {"name": "the phonons' Boltzmann equation with three-phonon, four-phonon and isotope scattering, and wave-like tunnelling between branches, on forces from r²SCAN+rVV10", "program": "The DFT code, phono3py 4.13 and FourPhonon 1.3, with our own scripts for the force constants", "known_error": "In our test of r²SCAN near 300 K on 44 crystals that are bonded in three dimensions, it lay typically 13% above single crystals' measured values and 50% above polycrystals', and one in ten was off by a factor of 2."}, "notes": ["The crystal is taken as perfectly ordered, and any mixing of its elements on one kind of site, as in a solid solution, would usually lower the conductivity, and greatly if their masses differ widely.", "The conductivity is a mean over directions, for the perfect lattice as it is at 0 K, whether or not that survives to this temperature.", "The force constants were fitted to the forces in 90 randomly displaced supercells, with Born charges found by perturbation theory with r²SCAN.", "The strongest bonds set the cubic forces' share, which says little of a loosely held atom.", "The carriers' medians are weighted by the heat that each mode carries, and that of the free path needn't be the product of the other two. These medians follow whichever modes still carry the heat, so more scattering can raise them.", "The carriers' speed along a direction is only its part that way, and the figures that name no direction are of the mean.", "Branches are counted from the lowest at each wavevector.", "The phonons' mesh has 1,458 wavevectors, and a listed mode's share of the heat is that of all its equivalent wavevectors together. The modes nearest Γ also stand for the longer waves that the mesh misses, so their shares, and those of the lowest frequencies, depend on the mesh.", "Tunnelling between branches is in the conductivity, and is left out of the shares of the heat and of the medians.", "Wavevectors q are in the reciprocal axes of the conventional cell.", "The remaining notes are on the crystal's structure and ground state.", "The gap in r²SCAN+rVV10 is typically 20 to 30% too narrow, by our tests."], "caution": "The crystal's structure or ground state is in some doubt; see the notes after the results.", "values": {"conductivity_W_per_m_K": 3.4, "conductivity_by_axis_W_per_m_K": {"a": 2.2, "b": 2.2, "c": 5.8}, "isotopically_pure_conductivity_W_per_m_K": 3.4, "conductivity_in_100_nm_grains_W_per_m_K": 2.5, "conductivity_by_axis_within_one_100_nm_grain_W_per_m_K": {"a": 1.7, "b": 1.7, "c": 4.2}, "frequency_below_which_heat_is_carried_in_100_nm_grains_cm-1": {"50%": 53, "90%": 140}, "percent_of_heat_by_the_lowest_three_branches_in_100_nm_grains": 63, "lattice_thermal_diffusivity_mm2_per_s": 2.4, "isochoric_heat_capacity_MJ_per_m3_K": 1.45, "heat_carriers": {"median_free_path_nm": 23, "median_speed_km_per_s": 2.1, "median_lifetime_ps": 12, "percent_of_heat_capacity_that_carries_half_the_heat": 2.7}, "heat_carriers_along_the_best_direction": {"median_speed_km_per_s": 2.2, "median_lifetime_ps": 9.9, "percent_of_heat_capacity_that_carries_half_the_heat": 2.1}, "heat_carriers_along_the_worst_direction": {"median_speed_km_per_s": 1.4, "median_lifetime_ps": 14, "percent_of_heat_capacity_that_carries_half_the_heat": 0.97}, "frequency_below_which_heat_is_carried_cm-1": {"50%": 46, "90%": 127}, "percent_of_heat_by_frequency_cm-1": {"0 to 20": 9, "20 to 40": 32, "40 to 60": 28, "60 to 80": 7, "80 to 100": 6, "100 to 120": 6, "120 to 140": 5, "140 to 160": 4, "over 160": 4}, "percent_of_heat_by_branch": {"1": 21, "2": 25, "3": 25, "4": 2, "5": 2, "6": 2, "7 to 24": 24}, "modes_that_carry_the_most_heat": [{"branch": 3, "at": "q = (1/9, 0, 1/9)", "equivalent_wavevectors": 8, "frequency_cm-1": 29, "speed_km_per_s": 4.5, "lifetime_ps": 40, "percent_of_heat": 4.2}, {"branch": 3, "at": "q = (0, 0, 1/9)", "equivalent_wavevectors": 2, "frequency_cm-1": 27, "speed_km_per_s": 4.9, "lifetime_ps": 75, "percent_of_heat": 3.0}, {"branch": 3, "at": "q = (1/9, 1/9, 1/9)", "equivalent_wavevectors": 8, "frequency_cm-1": 31, "speed_km_per_s": 4.1, "lifetime_ps": 29, "percent_of_heat": 2.2}, {"branch": 2, "at": "q = (1/9, 0, 1/9)", "equivalent_wavevectors": 8, "frequency_cm-1": 18, "speed_km_per_s": 2.7, "lifetime_ps": 38, "percent_of_heat": 1.5}, {"branch": 2, "at": "q = (2/9, 1/9, 1/9)", "equivalent_wavevectors": 16, "frequency_cm-1": 29, "speed_km_per_s": 2.6, "lifetime_ps": 27, "percent_of_heat": 1.4}, {"branch": 3, "at": "q = (1/9, 0, 2/9)", "equivalent_wavevectors": 8, "frequency_cm-1": 54, "speed_km_per_s": 4.3, "lifetime_ps": 19, "percent_of_heat": 1.4}, {"branch": 2, "at": "q = (1/9, 0, 0)", "equivalent_wavevectors": 4, "frequency_cm-1": 8, "speed_km_per_s": 1.8, "lifetime_ps": 140, "percent_of_heat": 1.3}, {"branch": 3, "at": "q = (1/9, 0, 0)", "equivalent_wavevectors": 4, "frequency_cm-1": 17, "speed_km_per_s": 3.5, "lifetime_ps": 36, "percent_of_heat": 1.2}], "heat_capacity_weighted_anharmonic_linewidth_percent_of_frequency": 3.0, "cubic_forces_at_classical_thermal_displacements_percent_of_harmonic": 21, "four_phonon_percent_of_heat_carrying_phonons_scattering": 12, "tunnelling_percent_of_conductivity": 3}, "structure": {"cell": {"a": 7.966, "c": 6.753}, "sites": [["Rb", "4a", 0, 0, 0.25], ["In", "4b", 0, 0.5, 0.25], ["S", "8h", 0.1635, 0.6635, 0]], "relaxed_in": "r²SCAN+rVV10", "starting_structure": "a calculated one from the Materials Cloud three-dimensional crystals database, as copied in the data set Massive Atomic Diversity"}, "ground_state": {"method": "r²SCAN+rVV10", "program": "dft", "energy_above_hull_meV_per_atom": 24, "magnetic_order": "none"}, "notes_on_the_results": {"notes": ["The conductivity would be 15% higher without four-phonon scattering, and unchanged in the relaxation-time approximation.", "Our own correction for the longest sound waves, which phono3py's mesh samples poorly, gives 8% of the conductivity.", "The grains' walls are taken to scatter every phonon. The conductivity in grains includes 0.10 W/(m K) of tunnelling, which was calculated again with the walls' scattering added to the modes' widths. The values by axis within one grain include tunnelling.", "By the fitted force constants, the lowest optical mode at Γ is 69 cm⁻¹, moving the atoms mostly along c, with 67% of its kinetic energy on Rb and 25% on In; and the lowest mode of the waves that double the cell, at the zone-boundary point q = (0, 0, 1), is 39 cm⁻¹, moving the atoms mostly perpendicular to c, with 56% of its kinetic energy on In, 28% on Rb and 16% on S. Under 40 cm⁻¹ the fit can be off by tens of cm⁻¹, and can hide a weak instability. A mode can be low because its atoms are heavy, so these shares needn't show which atom is held most loosely.", "A separate calculation of its harmonic spectrum, by frozen waves, found no imaginary mode at its own wavevectors.", "The remaining notes are on the crystal's structure and ground state.", "The crystal lies 24 meV per atom above another structure of this formula, a measured one (COD 1535651) in space group C2/c."]}, "run_times": {"this_property": ["Drawing of randomly displaced supercells: 1 s on 4 vCPUs (AMD EPYC).", "r²SCAN+rVV10 single point, 76 runs: from 6 s (32 atoms, 9 k-points) to 13 s (40 atoms, 12 k-points) on 16 vCPUs (AMD EPYC), summing to 11 min.", "r²SCAN+rVV10 single point, 18 runs: from 11 s (24 atoms, 9 k-points) to 16 s (24 atoms, 12 k-points) on 4 vCPUs (AMD EPYC), summing to 4.2 min.", "r²SCAN DFPT permittivity and Born charges with their ground state (8 atoms, 4×4×4 k-mesh, further k-points of its own for the field's response): 21 s on 4 vCPUs (AMD EPYC).", "phono3py and FourPhonon, phonon Boltzmann transport with three-phonon scattering and randomly sampled four-phonon processes, after a fit of force constants to given forces (8 atoms, 1,458 three-phonon q-points): 4.6 min on 16 vCPUs (AMD EPYC).", "Together these used 4.6 vCPU-hours."]}}